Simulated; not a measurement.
{"formula": "Nb3Ir", "space_group": "Pm-3n", "property": "relaxed structure and ground state", "method": {"name": "r²SCAN0", "program": "dft", "in_general": "The crystal is relaxed with density functional theory in a plane-wave PAW code, using r²SCAN0, a hybrid of r²SCAN with a quarter of exact exchange, with spin. DFT starts from a learned potential's guess (PET-MAD or PET-OMat) where that lies near the starting structure, and from the starting structure too where the guess goes far. A few collinear magnetic orders are tried wherever a moment survives, and the relaxation keeps the starting symmetry unless such an order lowers it. All this is at 0 K, for perfectly ordered crystals, without zero-point energy, spin–orbit coupling, a Hubbard U or long-range dispersion forces. Here r²SCAN relaxes each crystal first and searches its magnetic orders. r²SCAN0 then relaxes it again on a coarser k-mesh, and its energy is corrected to the usual mesh by the change that r²SCAN shows between the two. In HSE06, where we tested it, that leaves an error of about 2 meV per atom in an insulator, and up to 20 in a metal. Where both functionals give a crystal no moments and a gap of over 0.15 eV, and r²SCAN shows that the coarser mesh displaces its structure, that is corrected in the same way."}, "notes": ["r²SCAN0 began from r²SCAN's result, and ran on a coarser k-mesh. Its energy is corrected to the usual mesh by the change that r²SCAN shows between the two, which in a metal leaves it uncertain by 5 to 20 meV per atom."], "values": {"volume_Å3_per_atom": 16.86, "density_g_per_cm3": 11.6, "formation_energy_eV_per_atom": -0.639, "band_gap_eV": 0.0, "magnetic_order": "ferromagnetic", "net_spin_moment_μB_per_formula_unit": 0.13, "largest_atomic_spin_moment_μB": 0.03}, "structure": {"cell": {"a": 5.128}, "sites": [["Nb", "6c", 0.25, 0, 0.5], ["Ir", "2a", 0, 0, 0]], "relaxed_in": "r²SCAN0", "starting_structure": "a measured one from the Crystallography Open Database", "before_relaxation": {"space_group": "Pm-3n", "cell": {"a": 5.131}, "sites": [["Nb", "6c", 0.25, 0, 0.5], ["Ir", "2a", 0, 0, 0]]}}, "measured": ["Measured at an unlisted temperature: a = 5.131 Å (Geller et al., Journal of the American Chemical Society 77, 1502, 1955; COD 4124664). The relaxed volume is 0.2% smaller."], "notes_on_the_results": {"notes": ["Relaxed Nb₃Ir: space group Pm-3n, 8 atoms in the primitive cell, 16.86 Å³ per atom, 11.60 g/cm³", "Neighbours: Nb has 10 Nb (2 at 2.56 and 8 at 3.14 Å) and 4 Ir at 2.87 Å. Ir has 12 Nb at 2.87 Å [icosahedron].", "Formation energy: −0.639 eV per atom, from bcc Nb (space group Im-3m) and fcc Ir (space group Fm-3m).", "Magnetism: ferromagnetic, with a net moment of 0.13 μB per formula unit (μ₀M = 0.023 T). It lies between the atoms. r²SCAN gives smaller moments or none. These came from a start with parallel high spins in r²SCAN0, which ended 2 meV per atom below its run from r²SCAN's state, before any atom moved. Opposed spins of that size weren't tried, so they may lie lower.", "r²SCAN had relaxed the crystal to 17.06 Å³ per atom.", "Band gap (r²SCAN0): none, so it is a metal."]}, "run_times": {"this_calculation": ["r²SCAN single point, 9 runs (8 atoms): from 5 s (5×5×5 k-mesh) to 14 s (686 k-points, spin-polarised) on 4 vCPUs, summing to 80 s.", "r²SCAN relaxation (8 atoms, 7×7×7 k-mesh, 4 steps): 12 s on 4 vCPUs (AMD EPYC).", "r²SCAN0 single point, 3 runs (8 atoms, 5×5×5 k-mesh): from 17 s to 2.8 min (spin-polarised) on 16 vCPUs, summing to 4.1 min.", "r²SCAN0 relaxation, 2 runs (8 atoms, 5×5×5 k-mesh, 5 steps): 93 s and 3.4 min (spin-polarised) on 16 vCPUs (AMD EPYC).", "Together these used 2.5 vCPU-hours."]}}